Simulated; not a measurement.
{"formula": "Pb2ZrTiO6", "space_group": "R3m", "property": "core-level binding energy in X-ray photoemission", "of": {"line": "Pb 4f7/2"}, "method": {"name": "HSE06 without the valence electrons' spin–orbit coupling, with a core electron taken out of one atom in a supercell of 80 atoms, and the valence electrons relaxed (ΔSCF)", "program": "dft", "known_error": "In our tests without moments, this calculation in HSE06 put 15 measured lines of elements past Ti too low by 0.4 to 2.8 eV, so only differences between one element's crystals should be set against measurements."}, "notes": ["The hole leaves the supercell charged. The DFT code adds 0.33 eV for its periodic images, with the electrons' permittivity of 5.8 to 6.3 that it gives in r²SCAN.", "Counted from the valence band's top, an energy tells as much of that top as of the atom's charge, and a spectrum that is counted from the Fermi level would lie higher.", "The sites of Pb are numbered as the structure lists them, and a value without a site is the mean over its atoms.", "The energies are the calculation's own, with no measured line to set their scale. In the supercell, the DFT code's search for a lower state of the electrons was off. Satellites, vibrations and surfaces are left out.", "The remaining notes are on the crystal's structure and ground state.", "In a wide-gap oxide of Ti, V, Nb, Ta, Mo or W, the gap in r²SCAN is typically 0 to 15% below the measured edge of absorption, by our tests."], "caution": "The crystal's structure or ground state is in some doubt; see the notes after the results.", "values": {"binding_energy_from_the_valence_band_top_eV": 134.89, "binding_energy_from_the_valence_band_top_by_site_eV": {"Pb1": 134.83, "Pb2": 134.94}, "counted_from": "the valence band's top"}, "structure": {"cell": {"a": 5.735, "c": 14.245}, "sites": [["Pb", "3a", 0, 0, 0], ["Pb", "3a", 0, 0, 0.4975], ["Zr", "3a", 0, 0, 0.7296], ["Ti", "3a", 0, 0, 0.2297], ["O", "9b", 0.1667, 0.8333, 0.2936], ["O", "9b", 0.1768, 0.8232, 0.7987]], "relaxed_in": "r²SCAN", "starting_structure": "a calculated one from the Materials Project"}, "ground_state": {"method": "r²SCAN", "program": "dft", "energy_above_hull_meV_per_atom": 31, "magnetic_order": "none"}, "notes_on_the_results": {"notes": ["The same calculation in plain r²SCAN gives a mean of 136.49 eV. Part of that difference is the core's own, and alike in all of the element's crystals.", "The remaining notes are on the crystal's structure and ground state.", "Another structure of this formula, one from the Materials Project in space group P4mm, lies 10 meV per atom below the crystal."]}, "run_times": {"this_property": ["HSE06 single point (10 atoms, 32 k-points): 11 s on 16 vCPUs (AMD EPYC).", "r²SCAN DFPT permittivity and Born charges with their ground state (10 atoms, 4×4×4 k-mesh, further k-points of its own for the field's response): 21 s on 4 vCPUs (AMD EPYC).", "pydefect, image-charge correction: 2 s on 4 vCPUs (AMD EPYC).", "HSE06 ΔSCF core-level binding energy from a ground state and a spin-polarised core-hole run, 2 runs (80 atoms, 4 k-points): 18 to 19 min each on 16 vCPUs (AMD EPYC).", "r²SCAN single point (10 atoms, 32 k-points): 6 s on 4 vCPUs (AMD EPYC).", "r²SCAN ΔSCF core-level binding energy from a ground state and a spin-polarised core-hole run, 2 runs (80 atoms, 4 k-points): 57 to 65 s each on 16 vCPUs (AMD EPYC).", "Together these used 10 vCPU-hours."]}}